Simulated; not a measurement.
{"material": "CoAs on Si(111)", "family": "metallic compounds on silicon and germanium", "design": {"semiconductor": "Si", "face": "(111)", "contact": "CoAs"}, "name": "CoAs on Si(111)", "semiconductor": "Si", "semiconductor_face": "(111)", "contact": "CoAs", "contact_structure": "relaxed from COD 9007662", "contact_space_group": "Pnma", "spin": "parallel moments", "terminating_element": null, "segregated_element": null, "method": "Periodic cells of alternating semiconductor and contact, each with two interfaces and its own orientation of the contact, which takes the strain. The learned potential PET-MAD chose each cell's endings and arrangement. Our DFT code then relaxed all but the semiconductor's middle in r²SCAN (PAW, 480 eV). A barrier joins r²SCAN's Fermi level to the bulk's HSE06 band edges through the electrostatic potential in that middle, with spin–orbit coupling in the valence edge. It and the interface energy are means of the cell's two interfaces. The interface energy is against the bulk semiconductor and the strained contact, whose strain energy is the learned potential's, at the chemical potentials given, which are in the middle of any range that is left free, and against the pure element for any added atoms. That with no reservoir has each cell at the potentials that favour it least, of those that the two crystals allow. A relaxation has settled once its forces are under 0.12 eV/Å and the next step promises under 0.03 eV, or once they are under 0.35 eV/Å and two steps have gained under 0.03 eV.", "check_against_measurements": {"summary": "This method failed its comparison with measurements on such contacts. Against published barriers of 12 compound contacts on Si and Ge, half of them sputtered nitrides and most with one reading, it was 0.30 eV off (root mean square). The difference between two contacts was 0.36 eV off, which is worse than the 0.26 eV of predicting none, and had the right sign in only 7 of 18 pairs that differ by 0.2 eV or more. Three of the nitrides, including the worst miss, had an amorphous layer at the interface, which the calculation lacks, but it fails without them too. SiGe and interface energies are unchecked. So these values are this method's, and aren't known to be a real contact's.", "properties": {}}, "notes": ["arsenic's chemical potential is against its layers as r²SCAN relaxed them, which lie much further apart than in grey arsenic", "every interface is clean and at 0 K; the search lets the outer 3 to 4 Å of each crystal mix, which for a reactive metal can take up most or all of the contact, as that may be only 11 Å thick", "the search is short and can miss the lowest arrangement, and the barriers have no image lowering or band bending", "the k-mesh is shifted to leave out the zone's centre, so states at a band's very edge aren't sampled; a negative barrier means that the Fermi level lies in the band, and its size is rough", "VASP supplied the band edges' small steps from the k-mesh to the true extrema, and the spin–orbit shift", "the learned potential has no spin; in r²SCAN the moments were set parallel and no other order was tried, though the real crystal may be antiferromagnetic or nonmagnetic"], "caution": "Some of these results are doubtful; see the notes after them.", "electron_barrier_eV": 0.5, "hole_barrier_eV": 0.62, "hse06_band_gap_eV": 1.12, "interface_energy_J_per_m2": 0.69, "interface_energy_with_no_reservoir_J_per_m2": 0.95, "values_are": "means over the cells", "cells_without_a_result": 0, "barrier_standard_error_eV": 0.1, "barrier_standard_error_is": "from the 0.14 eV by which such a contact's cells usually scatter", "chemical_potentials_against_the_elements_eV": {"Si": 0.0, "Co": -0.2, "As": -0.2}, "cells": [{"contact_face": "(100)", "contact_strains_percent": [-1.6, -3.6], "area_angstrom2": 38.4, "formula": "As24Co31Si46", "electron_barrier_eV": 0.41, "hole_barrier_eV": 0.71, "interface_energy_J_per_m2": 0.8, "rough_electron_barriers_at_the_semiconductors_upper_and_lower_faces_from_the_field_in_its_middle_eV": [0.35, 0.47], "depth_of_the_deepest_atom_whose_bonding_differs_from_the_bulks_angstrom": 4.0, "k_mesh": [6, 6, 1], "largest_force_eV_per_angstrom": 0.068, "relaxation_settled": true, "thickest_mixed_layer_angstrom": 1.6, "contact_atoms": 55, "contact_atoms_over_3.6_angstrom_from_the_semiconductors": 36, "structure_from_the_learned_potential": {"lattice_angstrom": [[0.0, 6.662, 0.0], [-5.77, -3.331, 0.0], [-0.83, -0.509, 40.407]], "species": ["Co", "Co", "Co", "Co", "As", "As", "As", "As", "Co", "Co", "Co", "Co", "Si", "Si", "Si", "Si", "Si", "Co", "Si", "Si", "Si", "Si", "Si", "Si", "Si", "Si", "Si", "Si", "Si", "Si", "Si", "Si", "Si", "Si", "Si", "Si", "Si", "Si", "Si", "Si", "Si", "Si", "Si", "Si", "Si", "Si", "Si", "Si", "Si", "Si", "Si", "Si", "Si", "Si", "Co", "Co", "Si", "Si", "Si", "Si", "Si", "Co", "Co", "Co", "Co", "As", "As", "As", "As", "Co", "Co", "Co", "Co", "As", "As", "As", "As", "Co", "Co", "Co", "Co", "As", "As", "As", "As", "Co", "Co", "Co", "Co", "As", "As", "As", "As", "Co", "Co", "Co", "Co", "As", "As", "As", "As"], "cartesian_positions_angstrom": [[-5.029, -2.128, -14.839], [-1.811, 2.373, -14.842], [-4.696, 0.709, -14.819], [-2.11, -0.435, -14.812], [-1.01, 4.362, -13.831], [-3.855, 2.572, -13.797], [-3.946, -0.697, -13.196], [-1.098, 0.999, -13.089], [-4.692, 3.956, -12.292], [-1.95, 3.016, -12.24], [-1.892, -0.969, -12.05], [-5.234, 1.12, -12.025], [-0.087, 2.412, -11.126], [-3.651, 2.342, -10.91], [-3.553, -0.074, -10.645], [-0.247, 6.217, -10.627], [-2.246, 4.193, -10.364], [-4.531, -2.182, -9.823], [-3.777, -0.052, -8.275], [-5.77, 3.283, -8.257], [-1.768, 3.368, -8.209], [-3.743, 4.393, -7.476], [-1.873, 1.099, -7.474], [-5.64, 1.097, -7.428], [-1.923, 1.11, -5.104], [-3.846, -2.221, -5.104], [0.0, 4.442, -5.104], [0.0, 2.221, -4.318], [-1.923, -1.11, -4.318], [-3.846, 2.221, -4.318], [0.0, 2.221, -1.963], [-1.923, -1.11, -1.963], [-3.846, 2.221, -1.963], [-3.846, 0.0, -1.178], [0.0, 6.662, -1.178], [-1.923, 3.331, -1.178], [-3.846, 0.0, 1.178], [0.0, 6.662, 1.178], [-1.923, 3.331, 1.178], [-1.923, 1.11, 1.963], [-3.846, -2.221, 1.963], [0.0, 4.442, 1.963], [-1.923, 1.11, 4.318], [-3.846, -2.221, 4.318], [0.0, 4.442, 4.318], [0.0, 2.221, 5.104], [-1.923, -1.11, 5.104], [-3.846, 2.221, 5.104], [-2.126, -1.129, 7.368], [-0.092, 2.252, 7.485], [-4.005, 2.252, 7.508], [-0.195, 0.002, 8.211], [-1.997, 3.353, 8.304], [-3.943, 0.02, 8.317], [-1.801, -0.962, 9.574], [-3.234, 1.951, 9.832], [-5.508, 2.186, 10.481], [-1.669, 3.591, 10.682], [-4.173, -0.141, 10.728], [-4.102, 4.105, 10.912], [-1.787, 0.705, 11.167], [-2.479, -1.327, 12.065], [-0.043, 4.044, 12.204], [-2.977, 2.51, 12.297], [-5.705, -3.245, 12.344], [-0.807, 2.085, 13.18], [-3.727, 0.483, 13.242], [-3.813, 3.865, 13.838], [-0.901, 5.401, 13.905], [-2.979, -0.935, 14.862], [-5.554, 0.205, 14.892], [-2.64, 1.894, 14.882], [-0.082, 0.715, 14.926], [-4.717, 2.13, 15.956], [-1.846, 3.785, 15.979], [-1.854, 0.468, 16.485], [-4.735, -1.197, 16.495], [-2.662, -1.448, 17.552], [-5.548, -3.121, 17.559], [-2.955, 2.374, 17.57], [-0.061, 4.048, 17.565], [-3.769, 0.462, 18.644], [-0.884, 2.129, 18.635], [-0.884, 5.46, 19.158], [-3.769, 3.795, 19.159], [-2.948, -0.957, 20.228], [-0.067, 0.711, 20.225], [-2.66, 1.878, 20.243], [-5.55, 0.213, 20.239], [-4.728, 2.128, 21.308], [-1.846, 3.794, 21.311], [-1.844, 0.461, 21.834], [-4.729, -1.202, 21.827], [-2.666, -1.455, 22.901], [-5.541, -3.114, 22.894], [-2.951, 2.382, 22.914], [-0.063, 4.04, 22.911], [-3.758, 0.456, 23.977], [-0.88, 2.124, 23.981], [-0.885, 5.468, 24.488], [-3.782, 3.799, 24.512]]}, "structure_relaxed_in_r2scan": {"lattice_angstrom": [[0.0, 6.662, 0.0], [-5.77, -3.331, 0.0], [-0.831, -0.513, 40.402]], "species": ["Co", "Co", "Co", "Co", "As", "As", "As", "As", "Co", "Co", "Co", "Co", "Si", "Si", "Si", "Si", "Si", "Co", "Si", "Si", "Si", "Si", "Si", "Si", "Si", "Si", "Si", "Si", "Si", "Si", "Si", "Si", "Si", "Si", "Si", "Si", "Si", "Si", "Si", "Si", "Si", "Si", "Si", "Si", "Si", "Si", "Si", "Si", "Si", "Si", "Si", "Si", "Si", "Si", "Co", "Co", "Si", "Si", "Si", "Si", "Si", "Co", "Co", "Co", "Co", "As", "As", "As", "As", "Co", "Co", "Co", "Co", "As", "As", "As", "As", "Co", "Co", "Co", "Co", "As", "As", "As", "As", "Co", "Co", "Co", "Co", "As", "As", "As", "As", "Co", "Co", "Co", "Co", "As", "As", "As", "As"], "cartesian_positions_angstrom": [[-5.041, -2.139, -14.838], [-1.813, 2.375, -14.859], [-4.682, 0.717, -14.843], [-2.121, -0.449, -14.802], [-1.005, 4.36, -13.834], [-3.859, 2.584, -13.779], [-3.951, -0.688, -13.185], [-1.105, 1.0, -13.085], [-4.712, 3.977, -12.293], [-1.968, 3.022, -12.265], [-1.898, -0.978, -12.029], [-5.221, 1.129, -12.045], [-0.095, 2.437, -11.128], [-3.663, 2.331, -10.933], [-3.532, -0.042, -10.662], [-0.247, 6.246, -10.639], [-2.283, 4.17, -10.386], [-4.526, -2.137, -9.841], [-3.787, -0.077, -8.268], [-5.756, 3.277, -8.261], [-1.784, 3.354, -8.216], [-3.751, 4.374, -7.462], [-1.87, 1.072, -7.485], [-5.64, 1.085, -7.434], [-1.923, 1.11, -5.104], [-3.846, -2.221, -5.104], [0.0, 4.442, -5.104], [0.0, 2.221, -4.318], [-1.923, -1.11, -4.318], [-3.846, 2.221, -4.318], [0.0, 2.221, -1.963], [-1.923, -1.11, -1.963], [-3.846, 2.221, -1.963], [-3.846, 0.0, -1.178], [0.0, 6.662, -1.178], [-1.923, 3.331, -1.178], [-3.846, 0.0, 1.178], [0.0, 6.662, 1.178], [-1.923, 3.331, 1.178], [-1.923, 1.11, 1.963], [-3.846, -2.221, 1.963], [0.0, 4.442, 1.963], [-1.923, 1.11, 4.318], [-3.846, -2.221, 4.318], [0.0, 4.442, 4.318], [0.0, 2.221, 5.104], [-1.923, -1.11, 5.104], [-3.846, 2.221, 5.104], [-2.085, -1.038, 7.359], [-0.087, 2.294, 7.506], [-3.97, 2.315, 7.497], [-0.165, 0.035, 8.221], [-1.989, 3.418, 8.312], [-3.912, 0.078, 8.297], [-1.771, -1.005, 9.559], [-3.264, 1.907, 9.852], [-5.509, 2.198, 10.488], [-1.682, 3.598, 10.688], [-4.219, -0.194, 10.726], [-4.114, 4.107, 10.936], [-1.814, 0.649, 11.164], [-2.508, -1.356, 12.11], [-0.047, 4.054, 12.209], [-2.967, 2.458, 12.302], [-5.708, -3.254, 12.364], [-0.812, 2.083, 13.17], [-3.732, 0.46, 13.24], [-3.812, 3.854, 13.811], [-0.91, 5.402, 13.918], [-2.992, -0.946, 14.907], [-5.546, 0.217, 14.89], [-2.621, 1.903, 14.886], [-0.084, 0.72, 14.94], [-4.711, 2.134, 15.944], [-1.849, 3.793, 15.971], [-1.852, 0.463, 16.486], [-4.742, -1.2, 16.505], [-2.666, -1.451, 17.576], [-5.547, -3.125, 17.57], [-2.959, 2.354, 17.565], [-0.065, 4.033, 17.566], [-3.772, 0.455, 18.638], [-0.89, 2.123, 18.633], [-0.887, 5.454, 19.163], [-3.772, 3.784, 19.165], [-2.952, -0.964, 20.237], [-0.069, 0.703, 20.229], [-2.665, 1.887, 20.235], [-5.55, 0.221, 20.233], [-4.73, 2.132, 21.304], [-1.846, 3.796, 21.303], [-1.843, 0.467, 21.833], [-4.732, -1.202, 21.829], [-2.667, -1.443, 22.901], [-5.546, -3.102, 22.898], [-2.954, 2.38, 22.897], [-0.069, 4.034, 22.893], [-3.759, 0.453, 23.967], [-0.884, 2.122, 23.982], [-0.889, 5.454, 24.494], [-3.786, 3.786, 24.518]]}}, {"contact_face": "(101)", "contact_strains_percent": [-2.0, -3.6], "area_angstrom2": 51.3, "formula": "As26Co33Si61", "electron_barrier_eV": 0.59, "hole_barrier_eV": 0.53, "interface_energy_J_per_m2": 0.58, "rough_electron_barriers_at_the_semiconductors_upper_and_lower_faces_from_the_field_in_its_middle_eV": [0.66, 0.51], "depth_of_the_deepest_atom_whose_bonding_differs_from_the_bulks_angstrom": 3.9, "k_mesh": [4, 4, 1], "largest_force_eV_per_angstrom": 0.04, "relaxation_settled": true, "thickest_mixed_layer_angstrom": 1.5, "contact_atoms": 59, "contact_atoms_over_3.6_angstrom_from_the_semiconductors": 33, "structure_from_the_learned_potential": {"lattice_angstrom": [[0.0, 6.662, 0.0], [-7.693, 0.0, 0.0], [-1.164, 1.881, 37.824]], "species": ["As", "As", "Co", "Co", "Co", "Co", "As", "As", "Si", "Si", "Co", "Si", "Co", "Co", "Co", "Si", "Si", "Si", "Si", "Si", "Si", "Si", "Si", "Si", "Si", "Si", "Si", "Si", "Si", "Si", "Si", "Si", "Si", "Si", "Si", "Si", "Si", "Si", "Si", "Si", "Si", "Si", "Si", "Si", "Si", "Si", "Si", "Si", "Si", "Si", "Si", "Si", "Si", "Si", "Si", "Si", "Si", "Si", "Si", "Si", "Si", "Si", "Si", "Si", "Si", "Si", "Si", "Si", "Co", "Si", "Si", "Si", "Co", "Si", "Si", "As", "As", "Co", "Co", "Co", "Co", "As", "Co", "Co", "Co", "As", "As", "As", "As", "As", "As", "As", "Co", "Co", "Co", "Co", "Co", "Co", "Co", "Co", "As", "As", "As", "As", "As", "As", "As", "As", "Co", "Co", "Co", "Co", "Co", "Co", "Co", "Co", "As", "As", "As", "As"], "cartesian_positions_angstrom": [[-1.381, 3.062, -14.671], [-1.236, 6.444, -14.156], [-7.46, 1.635, -13.88], [-3.654, 6.621, -13.877], [-3.637, 2.854, -14.011], [-7.485, 4.565, -13.847], [-6.009, 6.44, -13.791], [-5.756, 3.106, -13.18], [-3.672, 4.667, -12.721], [-3.212, 1.436, -12.145], [-1.752, 3.204, -12.321], [-0.691, 1.317, -11.87], [-2.099, 5.962, -11.797], [-5.507, 1.14, -11.881], [-5.758, 5.116, -11.773], [-0.235, 4.593, -11.577], [-4.122, 6.33, -10.63], [-7.13, -0.063, -10.519], [-5.086, 3.2, -10.556], [-2.678, 3.868, -10.434], [-3.879, 6.628, -8.276], [-7.636, 6.66, -8.232], [-5.732, 3.294, -8.269], [-1.948, 3.397, -8.246], [-1.93, 1.113, -7.548], [-7.665, 4.428, -7.488], [-5.744, 1.111, -7.43], [-3.866, 4.445, -7.408], [-5.77, 1.11, -5.104], [0.0, 4.442, -5.104], [-1.923, 1.11, -5.104], [-3.846, 4.442, -5.104], [-3.846, 2.221, -4.318], [-5.77, 5.552, -4.318], [0.0, 2.221, -4.318], [-1.923, 5.552, -4.318], [-3.846, 2.221, -1.963], [-5.77, 5.552, -1.963], [0.0, 2.221, -1.963], [-1.923, 5.552, -1.963], [-1.923, 3.331, -1.178], [-3.846, 6.662, -1.178], [-5.77, 3.331, -1.178], [0.0, 6.662, -1.178], [-1.923, 3.331, 1.178], [-3.846, 6.662, 1.178], [-5.77, 3.331, 1.178], [0.0, 6.662, 1.178], [0.0, 4.442, 1.963], [-1.923, 1.11, 1.963], [-3.846, 4.442, 1.963], [-5.77, 1.11, 1.963], [0.0, 4.442, 4.318], [-1.923, 1.11, 4.318], [-3.846, 4.442, 4.318], [-5.77, 1.11, 4.318], [-5.77, 5.552, 5.104], [0.0, 2.221, 5.104], [-1.923, 5.552, 5.104], [-3.846, 2.221, 5.104], [-5.801, 5.533, 7.393], [-0.084, 2.19, 7.474], [-1.855, 5.466, 7.5], [-3.818, 2.255, 7.519], [-3.821, 6.623, 8.009], [-5.848, 3.323, 8.201], [-7.65, 6.65, 8.303], [-1.91, 3.321, 8.547], [-4.453, 3.265, 10.077], [-4.482, 6.589, 10.171], [-6.746, 3.291, 10.53], [-6.916, 6.619, 10.58], [-1.315, 3.296, 10.74], [-5.045, 1.737, 11.548], [-5.018, 4.795, 11.562], [-1.964, 1.568, 11.926], [-1.956, 5.012, 11.942], [-7.34, 4.916, 12.071], [-7.346, 1.657, 12.076], [-3.555, 6.621, 12.237], [-1.445, 3.286, 13.548], [-6.871, 6.618, 13.66], [-1.395, 6.631, 13.684], [-5.239, 1.558, 13.752], [-5.241, 5.015, 13.755], [-6.818, 3.289, 13.771], [-3.715, 3.284, 14.177], [-3.694, 6.621, 14.497], [-1.623, 1.646, 15.32], [-1.615, 4.935, 15.307], [-6.184, 1.616, 15.984], [-6.177, 4.962, 16.008], [-3.907, 1.703, 16.04], [-3.904, 4.87, 16.022], [-0.109, 3.291, 16.035], [-0.126, 6.62, 16.083], [-1.795, 1.603, 17.625], [-1.786, 4.971, 17.598], [-5.68, 3.257, 17.633], [-5.674, 6.656, 17.649], [-3.393, 3.3, 17.698], [-3.42, 6.608, 17.669], [-0.287, 3.274, 18.334], [-0.283, 6.63, 18.369], [-5.88, 1.619, 19.332], [-5.87, 4.963, 19.235], [-2.754, 1.614, 19.94], [-2.699, 4.978, 20.079], [-0.488, 1.645, 20.033], [-0.475, 4.926, 19.95], [-4.323, 3.33, 19.921], [-4.34, 6.594, 20.0], [-6.13, 1.538, 21.609], [-6.054, 5.007, 21.458], [-2.248, 3.182, 21.589], [-2.319, 6.775, 21.703], [-7.655, 3.333, 21.723], [-7.74, 6.56, 21.729], [-4.626, 3.249, 22.148], [-4.604, 6.627, 22.377]]}, "structure_relaxed_in_r2scan": {"lattice_angstrom": [[0.0, 6.662, 0.0], [-7.693, 0.0, 0.0], [-1.164, 1.869, 37.857]], "species": ["As", "As", "Co", "Co", "Co", "Co", "As", "As", "Si", "Si", "Co", "Si", "Co", "Co", "Co", "Si", "Si", "Si", "Si", "Si", "Si", "Si", "Si", "Si", "Si", "Si", "Si", "Si", "Si", "Si", "Si", "Si", "Si", "Si", "Si", "Si", "Si", "Si", "Si", "Si", "Si", "Si", "Si", "Si", "Si", "Si", "Si", "Si", "Si", "Si", "Si", "Si", "Si", "Si", "Si", "Si", "Si", "Si", "Si", "Si", "Si", "Si", "Si", "Si", "Si", "Si", "Si", "Si", "Co", "Si", "Si", "Si", "Co", "Si", "Si", "As", "As", "Co", "Co", "Co", "Co", "As", "Co", "Co", "Co", "As", "As", "As", "As", "As", "As", "As", "Co", "Co", "Co", "Co", "Co", "Co", "Co", "Co", "As", "As", "As", "As", "As", "As", "As", "As", "Co", "Co", "Co", "Co", "Co", "Co", "Co", "Co", "As", "As", "As", "As"], "cartesian_positions_angstrom": [[-1.367, 3.072, -14.683], [-1.235, 6.454, -14.15], [-7.433, 1.636, -13.901], [-3.668, 6.629, -13.886], [-3.608, 2.889, -14.042], [-7.446, 4.568, -13.864], [-5.989, 6.445, -13.768], [-5.738, 3.084, -13.215], [-3.697, 4.683, -12.732], [-3.223, 1.44, -12.17], [-1.763, 3.215, -12.328], [-0.71, 1.313, -11.898], [-2.115, 5.957, -11.796], [-5.505, 1.141, -11.831], [-5.771, 5.11, -11.775], [-0.242, 4.592, -11.6], [-4.134, 6.318, -10.633], [-7.123, -0.064, -10.531], [-5.094, 3.208, -10.576], [-2.666, 3.886, -10.446], [-3.897, 6.621, -8.283], [-7.646, 6.659, -8.245], [-5.732, 3.296, -8.281], [-1.951, 3.388, -8.248], [-1.942, 1.106, -7.55], [-7.666, 4.424, -7.49], [-5.754, 1.106, -7.431], [-3.867, 4.434, -7.405], [-5.77, 1.11, -5.104], [0.0, 4.442, -5.104], [-1.923, 1.11, -5.104], [-3.846, 4.442, -5.104], [-3.846, 2.221, -4.318], [-5.77, 5.552, -4.318], [0.0, 2.221, -4.318], [-1.923, 5.552, -4.318], [-3.846, 2.221, -1.963], [-5.77, 5.552, -1.963], [0.0, 2.221, -1.963], [-1.923, 5.552, -1.963], [-1.923, 3.331, -1.178], [-3.846, 6.662, -1.178], [-5.77, 3.331, -1.178], [0.0, 6.662, -1.178], [-1.923, 3.331, 1.178], [-3.846, 6.662, 1.178], [-5.77, 3.331, 1.178], [0.0, 6.662, 1.178], [0.0, 4.442, 1.963], [-1.923, 1.11, 1.963], [-3.846, 4.442, 1.963], [-5.77, 1.11, 1.963], [0.0, 4.442, 4.318], [-1.923, 1.11, 4.318], [-3.846, 4.442, 4.318], [-5.77, 1.11, 4.318], [-5.77, 5.552, 5.104], [0.0, 2.221, 5.104], [-1.923, 5.552, 5.104], [-3.846, 2.221, 5.104], [-5.793, 5.531, 7.391], [-0.099, 2.189, 7.474], [-1.849, 5.453, 7.509], [-3.822, 2.255, 7.515], [-3.812, 6.624, 8.011], [-5.862, 3.312, 8.184], [-7.64, 6.644, 8.309], [-1.919, 3.31, 8.569], [-4.472, 3.278, 10.053], [-4.471, 6.568, 10.174], [-6.752, 3.301, 10.533], [-6.907, 6.622, 10.597], [-1.299, 3.301, 10.764], [-5.043, 1.717, 11.521], [-5.015, 4.806, 11.559], [-1.956, 1.556, 11.936], [-1.956, 5.034, 11.951], [-7.334, 4.921, 12.076], [-7.338, 1.664, 12.071], [-3.554, 6.632, 12.258], [-1.429, 3.292, 13.539], [-6.873, 6.623, 13.673], [-1.396, 6.629, 13.712], [-5.244, 1.572, 13.75], [-5.249, 5.008, 13.759], [-6.813, 3.29, 13.759], [-3.714, 3.29, 14.178], [-3.708, 6.624, 14.505], [-1.636, 1.65, 15.315], [-1.627, 4.935, 15.31], [-6.191, 1.621, 15.978], [-6.19, 4.96, 15.996], [-3.909, 1.701, 16.058], [-3.91, 4.876, 16.039], [-0.117, 3.289, 16.05], [-0.125, 6.624, 16.094], [-1.788, 1.616, 17.632], [-1.788, 4.968, 17.609], [-5.666, 3.27, 17.618], [-5.672, 6.641, 17.633], [-3.383, 3.301, 17.724], [-3.414, 6.613, 17.697], [-0.269, 3.28, 18.364], [-0.278, 6.631, 18.387], [-5.886, 1.619, 19.306], [-5.867, 4.962, 19.242], [-2.748, 1.615, 19.958], [-2.699, 4.973, 20.078], [-0.487, 1.64, 20.048], [-0.467, 4.94, 19.968], [-4.336, 3.312, 19.939], [-4.341, 6.61, 20.0], [-6.096, 1.557, 21.573], [-6.019, 4.994, 21.468], [-2.242, 3.188, 21.601], [-2.282, 6.758, 21.715], [-7.629, 3.334, 21.764], [-7.688, 6.562, 21.766], [-4.592, 3.242, 22.182], [-4.588, 6.642, 22.384]]}}], "notes_on_the_results": {"notes": ["in all of its cells the two crystals have mixed, so the interface isn't abrupt: the barrier there is that of the mixed layer found, and not of the contact's own crystal and face, and the interface energy includes the heat of that reaction, as far as this thin cell and short search let it go", "the search could add or remove atoms at the chemical potentials given, as if from a reservoir, and the interface energy includes what that gained; had the two crystals been their only source, with pure elements left over, the same cells would give 0.95 J/m², or less if those elements reacted in turn"]}, "run_times": ["structure search with the learned potential PET-MAD, 2 runs (101 to 120 atoms): 478 to 653 s each on 16 vCPUs (AMD EPYC).", "r²SCAN relaxation in our DFT code, 2 runs (101 to 120 atoms): 111 to 312 s each on 16 vCPUs (AMD EPYC, Intel Xeon).", "r²SCAN single point in our DFT code (101 atoms): 6,243 s on 16 vCPUs (Intel Xeon).", "r²SCAN single point in our DFT code (120 atoms): 363 s on 16 vCPUs (AMD EPYC)."]}